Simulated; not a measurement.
{"formula": "C24H30N6O6S2", "space_group": "P-1", "property": "effective masses", "method": {"name": "r²SCAN+rVV10 without spin–orbit coupling or phonons, as the bare bands' conductivity masses, averaged over each edge's carriers at 300 K", "program": "The DFT code and BoltzTraP2 26.3.1"}, "notes": ["A carrier's mass is the harmonic mean over directions.", "The distance to the next band is the least at one k-point, among the states within 0.1 eV of the edge.", "A density-of-states mass gives the effective density of states at 300 K, and can lie under the conductivity mass where a band isn't parabolic.", "Values are capped at 50 mₑ. A heavier mass is only rough, and the interpolation's noise can make it far too light.", "Coordinates of k are in the reciprocal axes of the conventional cell.", "The remaining notes are on the crystal's structure and ground state.", "In a crystal of molecules, the gap in r²SCAN+rVV10 was typically 35 to 45% narrower than by G₀W₀ in our tests."], "values": {"electron_mass_mₑ": 42, "electron_masses_by_direction_mₑ": {"at 14° from [1−10]": 17, "at 6° from [110]": "over 50", "at 3° from the normal to the ab plane": "over 50"}, "electron_density_of_states_mass_mₑ": 12, "effective_density_of_conduction_states_at_300_K_per_cm3": 1.1e+21, "conduction_bottom_at": "Γ", "distance_to_the_next_conduction_band_eV": 1.17, "hole_mass_mₑ": 7.9, "hole_masses_by_direction_mₑ": {"at 9° from the normal to the ac plane": 3.6, "at 8° from a": 10, "normal to the ab plane": "over 50"}, "hole_density_of_states_mass_mₑ": 5.8, "effective_density_of_valence_states_at_300_K_per_cm3": 3.5e+20, "valence_top_at": "zone-boundary point k = (0, 0, 0.5)", "distance_to_the_next_valence_band_eV": 0.48}, "structure": {"cell": {"a": 6.09, "b": 7.067, "c": 14.943, "alpha": 83.96, "beta": 81.52, "gamma": 83.61}, "sites": [["C", "2i", 0.0132, 0.2335, 0.086], ["C", "2i", 0.0542, 0.9527, 0.5892], ["C", "2i", 0.1609, 0.9726, 0.4256], ["C", "2i", 0.1121, 0.8998, 0.6835], ["C", "2i", 0.2137, 0.9263, 0.5132], ["C", "2i", 0.2522, 0.4822, 0.3555], ["C", "2i", 0.2968, 0.4167, 0.5169], ["C", "2i", 0.326, 0.5588, 0.2701], ["C", "2i", 0.3416, 0.3524, 0.6784], ["C", "2i", 0.3748, 0.4883, 0.4288], ["C", "2i", 0.4171, 0.4268, 0.5885], ["C", "2i", 0.4681, 0.3586, 0.7463], ["H", "2i", 0.0198, 0.9461, 0.0879], ["H", "2i", 0.0538, 0.5131, 0.0901], ["H", "2i", 0.0081, 0.9877, 0.7325], ["H", "2i", 0.0972, 0.4159, 0.3693], ["H", "2i", 0.0864, 0.7505, 0.7067], ["H", "2i", 0.1416, 0.3498, 0.5295], ["H", "2i", 0.1839, 0.2902, 0.6923], ["H", "2i", 0.2314, 0.5551, 0.2146], ["H", "2i", 0.2887, 0.9501, 0.3677], ["H", "2i", 0.2734, 0.0285, 0.0941], ["H", "2i", 0.2922, 0.3708, 0.05], ["H", "2i", 0.2873, 0.6042, 0.9108], ["H", "2i", 0.3003, 0.8514, 0.8905], ["H", "2i", 0.287, 0.9155, 0.6869], ["H", "2i", 0.3822, 0.869, 0.5229], ["O", "2i", 0.1353, 0.2736, 0.8685], ["O", "2i", 0.4699, 0.0511, 0.8576], ["O", "2i", 0.4736, 0.3568, 0.9193], ["N", "2i", 0.1147, 0.0579, 0.0792], ["N", "2i", 0.1348, 0.3808, 0.0831], ["N", "2i", 0.2079, 0.7377, 0.904], ["S", "2i", 0.3799, 0.2527, 0.8565]], "relaxed_in": "r²SCAN+rVV10", "starting_structure": "a measured one from the Crystallography Open Database"}, "ground_state": {"method": "r²SCAN+rVV10", "program": "dft", "energy_above_hull_meV_per_atom": 135, "magnetic_order": "none"}, "notes_on_the_results": {"notes": ["Electrons, whose edge lies at Γ: 17.1 mₑ at 14° from [1−10], 86 at 6° from [110] and 480 at 3° from the normal to the ab plane, with a harmonic mean of 41.6. Their density-of-states mass, with all bands and valleys, is 12.2 mₑ. At the edge's own wavevector, the next band lies 1.20 eV higher. Among the states within 0.1 eV of the edge, that vertical distance falls to about 1.17 eV.", "The valence band comes within 0.02 eV of its top at Γ too.", "Holes, whose edge lies at the zone-boundary point k = (0, 0, 0.5): 3.57 mₑ at 9° from the normal to the ac plane, 10.2 at 8° from a and 7600 normal to the ab plane, with a harmonic mean of 7.92. Their band comes within 0.02 eV of that edge at Γ, where the gap counts as direct. Their density-of-states mass, with all bands and valleys, is 5.82 mₑ. At the edge's own wavevector, the next band lies 0.70 eV lower. Among the states within 0.1 eV of the edge, that vertical distance falls to about 0.48 eV."], "on_the_method": {"known_error": "We have no test on crystals of molecules or on bands as narrow as its electrons' and holes', whose masses depend strongly on the functional, and whose real carriers often hop as small polarons."}}, "run_times": {"this_property": ["r²SCAN+rVV10 single point with band energies, 4 runs (68 atoms, 16 k-points): from 20 s (bands at 50 k-points) to 64 s (bands at 320 k-points) on 16 vCPUs (AMD EPYC), summing to 2.6 min.", "BoltzTraP2, band interpolation and Boltzmann transport (68 atoms, 2 bands, 139 irreducible k-points): 2 s on 4 vCPUs (AMD EPYC).", "Together these used 43 vCPU-minutes."]}}